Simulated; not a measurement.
{"formula": "TaCuZn2", "space_group": "P4mm", "property": "orbital make-up of the electronic states", "method": {"name": "r²SCAN, with Löwdin's projections of the states", "program": "our DFT code", "known_error": "In our tests on 61 crystals, our DFT code and VASP agreed within 0.05 eV on a centre and 1 point on a share nine times in ten, but another choice of orbitals often changes a share by 10 to 60% of itself, and typically moves a centre by 0.1 eV, or by 0.3 for an early metal's d and 0.7 for a metal's p."}, "notes": ["Our DFT code projects the states on free atoms' orbitals, made orthogonal by Löwdin's method, and our own script averages over energy, so counts and shares are approximate.", "A shell's centre is the mean energy of the middle 80% of its filled states, over all its element's atoms, and its marks are the means around their 10% and 90% points. Its count includes its share of the bonds, so a formally empty shell has one too.", "In our tests against measurement (in arXiv:1505.05245 and arXiv:2007.11150), r²SCAN put the d states of Zn and Cd 1.6 to 3.2 eV too high.", "Energies are from the Fermi level, and states are counted down to −12 eV, or −17 for Ta 5d and Zn 3d. A shell may have gaps between its marks, so its centre is a mean and needn't be a level. Weight in a distant band can pull a mark far out, and the centre too.", "Densities of states are of both spins, and are converged to about 5%, except beside narrow peaks and in dips. Those at the Fermi level are averaged over about 0.1 eV, so beside a steep edge they take in its tail.", "The rest of the states lies in shells that aren't named, such as most elements' outer s, or in no orbital, as between the atoms. Most metals' empty p shells aren't projected on, so their neighbours' counts and shares take in part of that weight.", "These states are calculated without spin–orbit coupling, which would split Ta 5d."], "values": {"filled_shells": {"Ta 5d": {"electrons_per_atom": 4.4, "centre_eV": -2.14, "lower_mark_eV": -5.0, "upper_mark_eV": -0.4}, "Cu 3d": {"electrons_per_atom": 9.7, "centre_eV": -3.42, "lower_mark_eV": -4.4, "upper_mark_eV": -2.3}, "Zn 3d": {"electrons_per_atom": 10.0, "centre_eV": -7.66, "lower_mark_eV": -8.3, "upper_mark_eV": -7.1}}, "states_at_the_fermi_level_per_eV_per_atom": 0.39, "mean_states_per_eV_per_atom_in_ranges_from_the_fermi_level": {"−1.5 to 0 eV": 0.57, "−0.3 to 0 eV": 0.46, "0 to 0.3 eV": 0.31, "0 to 1.5 eV": 0.25}, "shares_at_the_fermi_level_percent": {"Ta 5d": 59, "Cu 3d": 8, "Zn 3d": 1, "the rest": 32}, "states_at_the_fermi_level_per_eV_per_atom_of_its_element": {"Ta 5d": 0.92, "Cu 3d": 0.12, "Zn 3d": 0.011}}, "structure": {"cell": {"a": 2.821, "c": 7.14}, "sites": [["Ta", "1a", 0, 0, 0], ["Cu", "1b", 0.5, 0.5, 0.2624], ["Zn", "1a", 0, 0, 0.4777], ["Zn", "1b", 0.5, 0.5, 0.723]], "relaxed_in": "r²SCAN", "starting_structure": "a calculated one from the Alexandria database"}, "ground_state": {"method": "r²SCAN", "program": "our DFT code", "energy_above_hull_meV_per_atom": 87, "magnetic_order": "none"}, "notes_on_the_results": {"notes": ["Within 1.5 eV of the Fermi level the density of states, per eV and atom and averaged over about 0.1 eV, is highest (0.67) at −1.15 eV. Within 1.5 eV of the Fermi level it is lowest (0.22) at +1.10 eV."]}, "run_times": {"this_property": ["Our DFT code, r²SCAN single point with density of states (4 atoms, 845 k-points, 4,761-point k-mesh for the density of states): 54 s on 4 vCPUs (Intel Xeon)."]}}